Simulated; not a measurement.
{"formula": "LiSr2Pt4Si3", "space_group": "P-4m2", "property": "electric field gradients and quadrupole couplings", "method": {"name": "r²SCAN", "program": "dft", "known_error": "These runs use's own PAW data, which differ from the ground state's."}, "notes": ["The gradients are for atoms at rest. Vzz is the tensor's principal value of largest size. A coupling is the size of eQVzz/h, for the isotope's tabulated quadrupole moment Q (Stone, IAEA, INDC(NDS)-0833, 2021). A site's number counts its element's sites in the structure's order.", "Spin–orbit coupling is left out, which can move the gradients at and beside Pt. In our tests it moved some heavy elements' by next to nothing, and Bi's in Bi₂Se₃ by over half."], "caution": "Some of these results are doubtful; see the notes after them.", "values": {"sites": {"Li": {"Vzz_1e21_V_per_m2": 0.11, "asymmetry": 0.0, "isotope": "7Li", "quadrupole_coupling_size_MHz": 0.103, "highest_NQR_line_MHz": 0.051}, "Sr": {"Vzz_1e21_V_per_m2": -2.97, "asymmetry": 0.19, "isotope": "87Sr", "quadrupole_coupling_size_MHz": 21.9, "highest_NQR_line_MHz": 3.65}, "Pt1": {"Vzz_1e21_V_per_m2": 7.43, "asymmetry": 0.0, "Vzz_axis": "along c"}, "Pt2": {"Vzz_1e21_V_per_m2": 4.1, "asymmetry": 0.0, "Vzz_axis": "along c"}, "Pt3": {"Vzz_1e21_V_per_m2": 40.0, "asymmetry": 0.07, "Vzz_axis": "at right angles to c"}, "Si1": {"Vzz_1e21_V_per_m2": -0.9, "asymmetry": 0.0}, "Si2": {"Vzz_1e21_V_per_m2": -1.07, "asymmetry": 0.08}}}, "structure": {"cell": {"a": 4.274, "c": 10.033}, "sites": [["Li", "1a", 0, 0, 0], ["Sr", "2g", 0, 0.5, 0.2443], ["Pt", "1c", 0.5, 0.5, 0.5], ["Pt", "1d", 0, 0, 0.5], ["Pt", "2g", 0, 0.5, 0.8681], ["Si", "1b", 0.5, 0.5, 0], ["Si", "2g", 0, 0.5, 0.625]], "relaxed_in": "r²SCAN", "starting_structure": "a calculated one from the Alexandria database"}, "ground_state": {"method": "r²SCAN", "program": "dft", "energy_above_hull_meV_per_atom": 20, "magnetic_order": "none"}, "notes_on_the_results": {"notes": ["At Pt2, a coarser mesh of k-points changes the gradient by 8%.", "By Löwdin's projections in the DFT code, Pt1's d orbitals hold 9.00 electrons, and dxy + dx²−y² − (dxz + dyz)/2 − dz² is −0.07, with z along the axis of Vzz; Pt2's d orbitals hold 8.99 electrons, and dxy + dx²−y² − (dxz + dyz)/2 − dz² is −0.04, with z along the axis of Vzz; Pt3's d orbitals hold 9.12 electrons, and dxy + dx²−y² − (dxz + dyz)/2 − dz² is −0.18, with z along the axis of Vzz. These counts move charge from anions to cations, so they compare only between sites with like neighbours, and to about 0.03 electron. A positive imbalance makes Vzz more positive, but uneven p orbitals, which aren't counted, often outweigh it.", "The gradient at Pt1, Pt2 and Pt3 is what is left of large parts that cancel.", "At Li, Sr, Si1 and Si2, a coarser mesh of k-points may change the gradient by up to a quarter, or by 0.04 × 10²¹ V/m² where it is small.", "We haven't compared a gradient at Pt1, Pt2 and Pt3 with measurement, so the known error doesn't cover it."]}, "run_times": {"this_property": ["r²SCAN single point with electric field gradients (10 atoms, 2,250 k-points): 2.4 min on 4 vCPUs (Intel Xeon).", "r²SCAN single point with electric field gradients on a coarser k-mesh as a check (10 atoms, 1,024 k-points): 71 s on 4 vCPUs (Intel Xeon).", "r²SCAN single point (10 atoms, 486 k-points): 42 s on 4 vCPUs (Intel Xeon).", "Together these used 17 vCPU-minutes."]}}